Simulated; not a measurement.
{"formula": "C3H2AgN3O2", "space_group": "P2_1/c", "property": "orbital make-up of the electronic states", "method": {"name": "r²SCAN+rVV10, with Löwdin's projections of the states", "program": "our DFT code", "known_error": "In our tests on 61 crystals, our DFT code and VASP agreed within 0.05 eV on a centre and 1 point on a share nine times in ten, but another choice of orbitals often changes a share by 10 to 60% of itself, and typically moves a centre by 0.1 eV, or by 0.3 for an early metal's d and 0.7 for a metal's p."}, "notes": ["Our DFT code projects the states on free atoms' orbitals, made orthogonal by Löwdin's method, and our own script averages over energy, so counts and shares are approximate.", "A shell's centre is the mean energy of the middle 80% of its filled states, over all its element's atoms, and its marks are the means around their 10% and 90% points. Its count includes its share of the bonds, so a formally empty shell has one too.", "Energies are from the valence-band top, and states are counted down to −12 eV. A shell may have gaps between its marks, so its centre is a mean and needn't be a level. Weight in a distant band can pull a mark far out, and the centre too.", "The shares of the highest filled and the lowest empty state are means over any states that are degenerate with them. Those within 0.3 eV can differ, since a flatter band nearby can outweigh that state.", "The rest of the states lies in shells that aren't named, such as most elements' outer s, or in no orbital, as between the atoms. Most metals' empty p shells aren't projected on, so their neighbours' counts and shares take in part of that weight.", "The remaining notes are on the crystal's structure and ground state.", "r²SCAN+rVV10 puts Cu's and Ag's filled d levels too high, so such a compound's gap is typically 0.6 to 1.1 eV too narrow, and can close."], "caution": "Some of these results are doubtful; see the notes after them.", "structure": {"cell": {"a": 11.716, "b": 6.767, "c": 6.141, "beta": 95.77}, "sites": [["Ag", "4e", 0.0307, 0.2347, 0.401], ["C", "4e", 0.2172, 0.5677, 0.6811], ["C", "4e", 0.2402, 0.7172, 0.1876], ["C", "4e", 0.3521, 0.6375, 0.2141], ["O", "4e", 0.1155, 0.5085, 0.6539], ["O", "4e", 0.1661, 0.0889, 0.6735], ["N", "4e", 0.1497, 0.5997, 0.1676], ["N", "4e", 0.3054, 0.0557, 0.2049], ["N", "4e", 0.4423, 0.5659, 0.2356], ["H", "4e", 0.2875, 0.203, 0.1998], ["H", "4e", 0.3892, 0.0135, 0.2257]], "relaxed_in": "r²SCAN+rVV10", "starting_structure": "a measured one from the Crystallography Open Database"}, "values": {"filled_shells": {"Ag 4d": {"electrons_per_atom": 9.9, "centre_eV": -2.09, "lower_mark_eV": -3.6, "upper_mark_eV": -0.9}, "C 2p": {"electrons_per_atom": 2.1, "centre_eV": -6.27, "lower_mark_eV": -10.8, "upper_mark_eV": -2.4}, "O 2p": {"electrons_per_atom": 4.6, "centre_eV": -4.49, "lower_mark_eV": -8.4, "upper_mark_eV": -0.9}, "N 2p": {"electrons_per_atom": 3.5, "centre_eV": -5.48, "lower_mark_eV": -9.6, "upper_mark_eV": -2.0}, "H 1s": {"electrons_per_atom": 0.5, "centre_eV": -8.65, "lower_mark_eV": -10.8, "upper_mark_eV": -6.0}}, "shares_within_0.3_eV_of_the_valence_band_top_percent": {"O 2p": 37, "Ag 4d": 35, "N 2p": 15, "C 2p": 4, "H 1s": 1, "the rest": 9}, "shares_within_0.3_eV_of_the_conduction_band_bottom_percent": {"N 2p": 55, "O 2p": 20, "C 2p": 18, "Ag 4d": 3, "the rest": 4}, "shares_of_the_highest_filled_state_percent": {"O 2p": 37, "Ag 4d": 37, "N 2p": 14, "C 2p": 2, "H 1s": 1, "the rest": 9}, "shares_of_the_lowest_empty_state_percent": {"N 2p": 56, "O 2p": 19, "C 2p": 17, "Ag 4d": 3, "the rest": 5}}, "ground_state": {"method": "r²SCAN+rVV10", "program": "our DFT code", "energy_above_hull_meV_per_atom": 408, "magnetic_order": "none"}, "notes_on_the_results": {"notes": ["What a shell has below the lowest energy that is counted, as in the 2s bands of N, O and F, is left out, so its count can be short. That limit may run through a band here, so the marks and centres of C 2p and H 1s may depend on it."]}, "run_times": {"this_property": ["Our DFT code, r²SCAN+rVV10 single point with density of states (44 atoms, 48 k-points, 360-point k-mesh for the density of states): 73 s on 16 vCPUs (AMD EPYC)."]}}